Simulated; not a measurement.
{"formula": "Sr4AlSn8", "space_group": "Pmm2", "property": "Bader charges", "method": {"name": "r²SCAN, with Bader's analysis of the density", "program": "our DFT code", "known_error": "In our tests on over 100 crystals, our DFT code's and VASP's mean charges of an element differed by 0.01 e in the median, and by about 0.3 e at most, in perchlorates, where our DFT code's match a calculation with all the electrons."}, "notes": ["Sites are numbered by element in the order of the structure's list, and are given only where an element's atoms differ by 0.05 e or more.", "A Bader charge is not an oxidation state: in a salt it's usually smaller, and in an alloy it also counts how the atoms share the space.", "Our own script averages the atoms' charges, and gives any maximum of the density on a bond between two like atoms of a non-metal or metalloid to those atoms.", "Electrons between the atoms, as in an electride, count as an atom's unless the density has a maximum there.", "The values leave out spin–orbit coupling."], "caution": "The crystal's structure or ground state is in some doubt; see the notes after the results.", "values": {"mean_charges_e": {"Sr": 1.37, "Al": 0.73, "Sn": -0.77}, "charges_of_unlike_sites_e": {"Sn1": -0.52, "Sn2": -1.25, "Sn3": -0.86, "Sn4": -0.64, "Sn5": -0.73, "Sn6": -0.77, "Sn7": -0.89, "Sn8": -0.52}, "mean_basin_volumes_Å3": {"Sr": 21.2, "Al": 16.4, "Sn": 38.7}}, "structure": {"cell": {"a": 4.485, "b": 4.596, "c": 19.904}, "sites": [["Sr", "1a", 0, 0, 0], ["Sr", "1b", 0, 0.5, 0.497], ["Sr", "1c", 0.5, 0, 0.2128], ["Sr", "1d", 0.5, 0.5, 0.7082], ["Al", "1a", 0, 0, 0.7766], ["Sn", "1a", 0, 0, 0.3621], ["Sn", "1a", 0, 0, 0.6428], ["Sn", "1b", 0, 0.5, 0.15], ["Sn", "1b", 0, 0.5, 0.8609], ["Sn", "1c", 0.5, 0, 0.5557], ["Sn", "1c", 0.5, 0, 0.8602], ["Sn", "1d", 0.5, 0.5, 0.0615], ["Sn", "1d", 0.5, 0.5, 0.3491]], "relaxed_in": "r²SCAN", "starting_structure": "a calculated one from the Alexandria database"}, "ground_state": {"method": "r²SCAN", "program": "our DFT code", "energy_above_hull_meV_per_atom": 123, "magnetic_order": "none"}, "notes_on_the_results": {"notes": ["The remaining notes are on the crystal's structure and ground state.", "The crystal's relaxation moved far from the starting structure."]}, "run_times": {"this_property": ["Our DFT code, r²SCAN single point with Bader charges (13 atoms, 216 k-points): 24 s on 16 vCPUs (AMD EPYC)."]}}